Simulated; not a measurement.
{"formula": "Sr2Au5Sb3", "space_group": "Ibam", "property": "Mössbauer parameters", "of": {"nucleus": "197Au"}, "method": {"name": "r²SCAN+rVV10", "program": "dft", "known_error": "Those of linear gold(I) were 11 to 38% too small, and those of square-planar gold(III) up to 1.9 mm/s off, most of all where the measured one is near zero."}, "notes": ["Spin–orbit coupling is left out, which can move the gradients at and beside Au and Sb. In our tests it moved some heavy elements' by next to nothing, and Bi's in Bi₂Se₃ by over half.", "The line was fitted to shifts from −1.47 to +2.45 mm/s, so one outside that range may be further off."], "caution": "Some of these results are doubtful; see the notes after them.", "values": {"sites": {"Au1": {"isomer_shift_mm_per_s": null, "quadrupole_splitting_mm_per_s": -0.68, "Vzz_1e21_V_per_m2": -6.4, "asymmetry": 0.05, "Vzz_axis": "along a"}, "Au2": {"isomer_shift_mm_per_s": null, "quadrupole_splitting_mm_per_s": -0.33, "Vzz_1e21_V_per_m2": -2.91, "asymmetry": 0.61, "Vzz_axis": "at 39° to its shortest bond (to Sb)"}, "Au3": {"isomer_shift_mm_per_s": null, "quadrupole_splitting_mm_per_s": -1.29, "Vzz_1e21_V_per_m2": -12.2, "asymmetry": 0.08, "Vzz_axis": "towards a neighbouring Sb"}}}, "structure": {"cell": {"a": 11.511, "b": 12.907, "c": 6.547}, "sites": [["Sr", "8j", 0.2355, 0.1286, 0], ["Au", "4a", 0, 0, 0.25], ["Au", "8g", 0, 0.2675, 0.25], ["Au", "8j", 0.1503, 0.3848, 0], ["Sb", "4b", 0.5, 0, 0.25], ["Sb", "8j", 0.1229, 0.8659, 0]], "relaxed_in": "r²SCAN+rVV10", "starting_structure": "a calculated one from the Alexandria database"}, "ground_state": {"method": "r²SCAN+rVV10", "program": "dft", "energy_above_hull_meV_per_atom": 62, "magnetic_order": "none"}, "notes_on_the_results": {"notes": ["The parameters are for atoms at rest. Velocities are for the γ ray of 77.3 keV. The splitting has the sign of eQVzz, for the ground level's tabulated quadrupole moment Q of +547 mb (Stone, IAEA, INDC(NDS)-0833, 2021). A site's number counts its element's sites in the structure's order.", "At Au1 the isomer shift comes out as +1.66 mm/s.", "At Au2 the isomer shift comes out as +1.29 mm/s.", "At Au2, a coarser mesh of k-points changes the quadrupole splitting by 0.02 mm/s.", "At Au3 the isomer shift comes out as +2.92 mm/s.", "By Löwdin's projections in the DFT code, Au1's d orbitals hold 9.70 electrons, and dxy + dx²−y² − (dxz + dyz)/2 − dz² is +0.01, with z along the axis of Vzz; Au2's d orbitals hold 9.73 electrons, and dxy + dx²−y² − (dxz + dyz)/2 − dz² is +0.01, with z along the axis of Vzz; Au3's d orbitals hold 9.67 electrons, and dxy + dx²−y² − (dxz + dyz)/2 − dz² is +0.05, with z along the axis of Vzz. These counts move charge from anions to cations, so they compare only between sites with like neighbours, and to about 0.03 electron. A positive imbalance makes Vzz more positive, but uneven p orbitals, which aren't counted, often outweigh it.", "The isomer shift is against a source in Pt, from the density at the nucleus by a straight line that is fitted to the measured shifts of 12 sites. It misses those by nearly a fifth of their range, so the shift isn't given as a value."]}, "run_times": {"this_property": ["r²SCAN+rVV10 single point with electric field gradients (20 atoms, 432 k-points): 88 s on 16 vCPUs (Intel Xeon).", "r²SCAN+rVV10 single point with electric field gradients on a coarser k-mesh as a check (20 atoms, 256 k-points): 2.6 min on 4 vCPUs (Intel Xeon).", "r²SCAN+rVV10 single point (20 atoms, 256 k-points): 1.7 min on 16 vCPUs (Intel Xeon).", "Together these used 61 vCPU-minutes."]}}